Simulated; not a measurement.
{"formula": "Sr6Au5Sn", "space_group": "Immm", "property": "Mössbauer parameters", "of": {"nucleus": "197Au"}, "method": {"name": "r²SCAN", "program": "dft", "known_error": "Those of linear gold(I) were 11 to 38% too small, and those of square-planar gold(III) up to 1.9 mm/s off, most of all where the measured one is near zero."}, "notes": ["Spin–orbit coupling is left out, which can move the gradients at and beside Au and Sn. In our tests it moved some heavy elements' by next to nothing, and Bi's in Bi₂Se₃ by over half.", "The line was fitted to shifts from −1.47 to +2.45 mm/s, so one outside that range may be further off."], "caution": "Some of these results are doubtful; see the notes after them.", "values": {"sites": {"Au1": {"isomer_shift_mm_per_s": null, "quadrupole_splitting_mm_per_s": 1.01, "Vzz_1e21_V_per_m2": 9.55, "asymmetry": 0.03, "Vzz_axis": "along a"}, "Au2": {"isomer_shift_mm_per_s": null, "quadrupole_splitting_mm_per_s": -0.28}, "Au3": {"isomer_shift_mm_per_s": null, "quadrupole_splitting_mm_per_s": 0.27}}}, "structure": {"cell": {"a": 5.395, "b": 7.81, "c": 16.316}, "sites": [["Sr", "4g", 0, 0.242, 0], ["Sr", "8l", 0, 0.2524, 0.3314], ["Au", "2b", 0, 0.5, 0.5], ["Au", "4i", 0, 0, 0.1669], ["Au", "4j", 0.5, 0, 0.336], ["Sn", "2c", 0.5, 0.5, 0]], "relaxed_in": "r²SCAN", "starting_structure": "a calculated one from the Alexandria database"}, "ground_state": {"method": "r²SCAN", "program": "dft", "energy_above_hull_meV_per_atom": 67, "magnetic_order": "none"}, "notes_on_the_results": {"notes": ["The parameters are for atoms at rest. Velocities are for the γ ray of 77.3 keV. The splitting has the sign of eQVzz, for the ground level's tabulated quadrupole moment Q of +547 mb (Stone, IAEA, INDC(NDS)-0833, 2021). A site's number counts its element's sites in the structure's order.", "At Au1 the isomer shift comes out as +6.89 mm/s.", "At Au2 the isomer shift comes out as +7.00 mm/s.", "At Au2, a coarser mesh of k-points changes the quadrupole splitting by 0.11 mm/s.", "So its gradient, in 10²¹ V/m², isn't given as a value: Vzz = −2.55 along b and η = 0.53.", "At Au3 the isomer shift comes out as +6.51 mm/s.", "At Au3, a coarser mesh of k-points changes the quadrupole splitting by 0.10 mm/s.", "So its gradient, in 10²¹ V/m², isn't given as a value: Vzz = +2.47 along b and η = 0.46.", "By Löwdin's projections in the DFT code, Au1's d orbitals hold 9.72 electrons, and dxy + dx²−y² − (dxz + dyz)/2 − dz² is +0.01, with z along the axis of Vzz; Au2's d orbitals hold 9.72 electrons, and dxy + dx²−y² − (dxz + dyz)/2 − dz² is 0.00, with z along the axis of Vzz; Au3's d orbitals hold 9.72 electrons, and dxy + dx²−y² − (dxz + dyz)/2 − dz² is +0.01, with z along the axis of Vzz. These counts move charge from anions to cations, so they compare only between sites with like neighbours, and to about 0.03 electron. A positive imbalance makes Vzz more positive, but uneven p orbitals, which aren't counted, often outweigh it.", "The isomer shift is against a source in Pt, from the density at the nucleus by a straight line that is fitted to the measured shifts of 12 sites. It misses those by nearly a fifth of their range, so the shift isn't given as a value."]}, "run_times": {"this_property": ["r²SCAN single point with electric field gradients (12 atoms, 540 k-points): 56 s on 4 vCPUs (Intel Xeon).", "r²SCAN single point with electric field gradients on a coarser k-mesh as a check (12 atoms, 243 k-points): 49 s on 4 vCPUs (Intel Xeon).", "r²SCAN single point (12 atoms, 243 k-points): 44 s on 4 vCPUs (AMD EPYC).", "Together these used 9.9 vCPU-minutes."]}}